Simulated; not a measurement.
{"material": "amorphous Ta₆₆Bi₂₁Si₁₃ oxide", "family": "optical oxide films and glasses", "design": {"base": "Ta", "second": "Bi", "second_percent": 21, "third": "Si", "third_percent": 13, "fourth": null, "fourth_percent": 0}, "nominal_atomic_percent": {"Bi": 6.51, "O": 68.99, "Si": 4.03, "Ta": 20.47}, "method": "One cell of this glass, which learned potentials quenched from the melt and DFT then relaxed. One cell's values scatter about the glass's. Springs kept the hot anions from pairing. So fast a quench leaves more disorder than a real glass has, and the composition may really crystallise or unmix. VASP then calculated the cells in r²SCAN+rVV10 at one k-point, without spin. A cell counts as relaxed if no force is over 0.15 eV/Å. A learned potential proposes how the ions follow a strain or a field, and directions in which it slides are pinned. That can leave one cell's modulus a fifth too high. The moduli are Voigt's averages, an upper bound. Neighbours are counted within 1.32 times the cation's usual distance to its three nearest anions, and their means are over the cations. The mean bond length averages each kind of bond's median. The formation energy is from the elements' crystals and molecules, whose runs had their own cutoff and k-meshes, with no correction. The electrons' responses are plain r²SCAN's. ε∞ and the Born charges are from our DFT code, by perturbation theory on a 3×3×3 mesh, and the ions' part of κ from its r²SCAN+rVV10 forces at one k-point. For the charges and the ions' part, our DFT code first relaxed each cell's atoms and volume again, in r²SCAN+rVV10. ε∞, the other values and any relaxed structure shown are of the cells as VASP had relaxed them. The spectrum is VASP's, of independent electrons on a 2×2×2 mesh, with the empty bands raised by HSE06's shift. Tauc's line is fitted where α is 30,000 to 200,000 per cm, and no gap is given where it ends well below the cells' lowest transitions. The index is at 633 nm, from our DFT code's ε∞, with that spectrum's dispersion.", "check_against_measurements": {"summary": "Against measurements on dense films and bulk glasses of oxides and oxynitrides, this method's mean error, and its root-mean-square error in a change, were: density 1% low and 5% (45 cases); Young's modulus 18% low and 21% (29 cases); index 1% high and 3% (34 cases); dielectric constant κ 3% low and 37% (76 cases); Tauc gap 13% low and 23% (31 cases, and 1 with no value). Over amorphous materials of all sorts, they were 1% high and 2% for 50 bond lengths, and 1% high and 13% for 53 coordination numbers. No formation energy or thermal conductivity was compared. Those cases had ε∞, the Born charges and the forces from VASP, so the index and κ with our DFT code's haven't been compared with measurements.", "properties": {"density": {"bar": "met", "least_change_taken_as_resolved": "12%"}, "Young's modulus": {"bar": "missed, with an error in a change of 21% (23% among films), against a bar of 11% and 64% for predicting no change", "least_change_taken_as_resolved": "26%"}, "refractive index": {"bar": "missed, with an error in a change of 4.1% among films, against a bar of 3.5% and 19% for predicting no change", "least_change_taken_as_resolved": "7%"}, "dielectric constant κ": {"bar": "missed, with an error in a change of 37% (45% among films), against a bar of 15% and 90% for predicting no change", "least_change_taken_as_resolved": "57%"}, "Tauc gap": {"bar": "missed, with an error in a change of 23%, against a bar of 9% and 39% for predicting no change", "least_change_taken_as_resolved": "26%"}, "mean bond length": {"bar": "missed, with an error in a change of 2.7% among films, against a bar of 2% and 22% for predicting no change", "least_change_taken_as_resolved": "4%"}, "mean coordination number": {"bar": "missed, with an error in a change of 13% (15% among films), against a bar of 10% and 69% for predicting no change", "least_change_taken_as_resolved": "17%"}}}, "atoms_in_the_cell": {"Bi": 6, "O": 67, "Si": 4, "Ta": 20}, "density_g_per_cm3": 7.564, "youngs_modulus_gpa": 99.491, "mean_coordination": 5.567, "mean_bond_length_angstrom": 2.008, "formation_energy_ev_per_atom": -2.792, "static_dielectric_constant": 21.212, "refractive_index": 2.151, "tauc_gap_ev": 4.392, "bulk_modulus_gpa": 75.8, "shear_modulus_gpa": 38.826, "electronic_dielectric_constant": 4.427, "hse06_gap_between_levels_at_gamma_ev": 4.338, "failures": [], "structure_from_the_learned_potential": {"cubic_cell_side_angstrom": 10.998, "positions_angstrom": {"Bi": [[6.955, 10.703, 3.493], [8.55, 8.365, 5.595], [1.517, 7.051, 10.759], [1.339, 7.696, 6.982], [6.487, 9.341, 10.457], [9.326, 2.826, 7.27]], "O": [[1.202, 9.16, 5.036], [10.588, 4.38, 6.555], [7.07, 10.096, 5.51], [4.653, 0.931, 1.855], [5.017, 1.85, 10.462], [7.669, 3.97, 3.497], [10.353, 4.76, 9.992], [2.416, 4.769, 4.031], [1.754, 5.646, 1.835], [4.29, 10.012, 10.13], [3.527, 3.583, 1.239], [7.207, 1.021, 8.993], [9.949, 1.2, 0.773], [10.389, 7.099, 0.373], [8.255, 9.138, 1.015], [6.206, 3.898, 0.207], [9.735, 9.324, 3.44], [0.747, 7.893, 2.641], [3.557, 3.338, 8.386], [5.143, 5.822, 7.486], [9.261, 3.727, 1.504], [6.031, 7.533, 9.399], [6.127, 5.721, 2.015], [4.38, 8.175, 5.858], [2.233, 5.422, 7.013], [4.926, 9.765, 3.69], [8.611, 5.733, 7.991], [4.992, 1.054, 7.874], [8.47, 10.296, 7.686], [6.272, 7.619, 3.998], [0.847, 6.426, 5.059], [9.063, 1.851, 3.492], [0.328, 0.661, 3.722], [7.135, 2.007, 1.804], [6.612, 3.97, 8.281], [0.093, 1.909, 9.689], [2.102, 0.561, 10.971], [7.123, 1.62, 6.184], [3.583, 7.465, 3.513], [3.418, 0.609, 5.441], [10.179, 1.641, 5.822], [7.899, 6.103, 10.678], [10.264, 8.635, 7.108], [5.723, 7.935, 0.839], [0.802, 3.16, 1.113], [8.797, 8.287, 9.316], [2.55, 0.706, 8.26], [0.338, 3.322, 4.017], [8.459, 2.939, 10.098], [6.902, 7.451, 6.827], [5.691, 9.622, 7.85], [8.302, 6.188, 5.247], [5.24, 3.371, 3.244], [4.568, 5.573, 10.183], [6.047, 5.112, 5.068], [2.658, 2.064, 3.251], [7.833, 3.837, 6.059], [4.743, 3.012, 6.011], [0.272, 7.106, 8.948], [5.699, 1.194, 4.221], [1.913, 2.808, 6.296], [2.026, 5.251, 9.844], [2.479, 10.291, 2.845], [10.648, 10.176, 9.33], [0.07, 9.793, 1.167], [8.678, 6.864, 2.689], [3.335, 7.43, 8.416]], "Si": [[8.333, 2.882, 2.46], [9.579, 9.374, 8.41], [10.504, 1.924, 4.279], [4.805, 8.246, 4.298]], "Ta": [[6.74, 0.169, 7.313], [3.441, 1.797, 6.921], [2.041, 3.642, 2.364], [5.073, 7.83, 7.684], [1.905, 6.651, 3.456], [6.058, 6.209, 0.146], [3.72, 0.519, 3.516], [6.684, 2.775, 9.645], [0.691, 9.832, 3.451], [0.196, 0.234, 10.825], [10.23, 3.102, 10.91], [1.197, 4.411, 5.69], [7.028, 5.478, 6.812], [7.238, 5.938, 3.558], [9.645, 8.283, 1.746], [9.433, 6.392, 9.55], [3.628, 0.646, 9.831], [5.261, 2.738, 1.511], [6.242, 3.019, 4.973], [3.442, 5.158, 8.64]]}}, "structure_relaxed_by_dft": {"cubic_cell_side_angstrom": 10.996, "positions_angstrom": {"Bi": [[6.935, 10.645, 3.512], [8.575, 8.326, 5.57], [1.515, 7.012, 10.938], [1.366, 7.596, 7.102], [6.532, 9.323, 10.463], [9.269, 2.696, 7.293]], "O": [[1.494, 8.696, 4.5], [10.519, 4.283, 6.62], [7.078, 10.051, 5.547], [4.687, 0.968, 1.85], [5.048, 1.918, 10.486], [7.681, 3.937, 3.53], [10.373, 4.826, 10.044], [2.322, 4.897, 4.058], [1.783, 5.761, 1.867], [4.333, 10.066, 10.132], [3.582, 3.696, 1.253], [7.171, 1.041, 9.035], [10.038, 1.251, 0.765], [10.34, 7.154, 0.313], [8.262, 9.166, 1.043], [6.265, 3.942, 0.238], [9.773, 9.278, 3.421], [0.637, 7.835, 2.399], [3.52, 3.3, 8.409], [5.103, 5.796, 7.473], [9.268, 3.73, 1.518], [5.995, 7.507, 9.415], [6.083, 5.701, 2.033], [4.376, 8.188, 5.876], [2.15, 5.43, 7.043], [4.886, 9.768, 3.699], [8.602, 5.734, 7.991], [4.963, 1.023, 7.901], [8.502, 10.419, 7.723], [6.255, 7.618, 4.02], [0.661, 6.379, 5.131], [9.105, 1.802, 3.47], [0.371, 0.553, 3.793], [7.146, 2.01, 1.81], [6.61, 3.998, 8.301], [0.111, 1.974, 9.644], [2.16, 0.672, 10.919], [7.13, 1.581, 6.17], [3.61, 7.388, 3.511], [3.364, 0.61, 5.418], [10.177, 1.531, 5.84], [7.896, 6.15, 10.682], [10.254, 8.697, 7.063], [5.743, 7.926, 0.868], [0.846, 3.277, 1.126], [8.778, 8.325, 9.265], [2.524, 0.685, 8.231], [0.314, 3.273, 4.073], [8.515, 2.983, 10.078], [6.893, 7.428, 6.845], [5.744, 9.588, 7.888], [8.262, 6.141, 5.256], [5.243, 3.363, 3.275], [4.569, 5.536, 10.168], [5.998, 5.085, 5.077], [2.678, 2.148, 3.242], [7.8, 3.797, 6.082], [4.748, 2.975, 6.052], [0.262, 7.102, 8.916], [5.676, 1.164, 4.241], [1.926, 2.853, 6.27], [2.01, 5.24, 9.885], [2.526, 10.386, 2.68], [10.68, 10.176, 9.326], [0.217, 9.905, 1.184], [8.612, 6.805, 2.698], [3.313, 7.396, 8.421]], "Si": [[8.354, 2.865, 2.482], [9.59, 9.422, 8.381], [10.521, 1.839, 4.305], [4.77, 8.238, 4.296]], "Ta": [[6.727, 0.16, 7.344], [3.379, 1.802, 6.905], [2.095, 3.783, 2.374], [5.073, 7.803, 7.682], [1.796, 6.847, 3.598], [6.053, 6.196, 0.146], [3.717, 0.585, 3.499], [6.721, 2.81, 9.677], [0.744, 9.817, 3.144], [0.273, 0.316, 10.746], [10.272, 3.158, 10.936], [1.075, 4.415, 5.668], [7.015, 5.452, 6.836], [7.132, 5.884, 3.604], [9.561, 8.164, 1.8], [9.438, 6.427, 9.526], [3.701, 0.702, 9.768], [5.277, 2.77, 1.519], [6.232, 2.982, 4.992], [3.403, 5.136, 8.66]]}}, "run_times": ["r²SCAN response to a field in our DFT code, 8 runs (97 to 103 atoms): 36 to 56 s each on one H100.", "r²SCAN+rVV10 relaxation in our DFT code, 4 runs (97 to 103 atoms): 88 to 329 s each on 8 vCPUs (AMD EPYC, Intel Xeon).", "r²SCAN+rVV10 force constants in our DFT code, along moves proposed by the learned potential PET-MAD-S 1.6, 4 runs (97 to 103 atoms): 143 to 265 s each on 8 vCPUs (AMD EPYC)."]}